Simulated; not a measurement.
{"title": "A matched pair for the selective deposition of Ru: Ru(EtCp)₂, with Et₂S as the inhibitor, on Ru(0001) and on SiOCH", "precursor": "Ru(EtCp)₂ [bis(ethylcyclopentadienyl)ruthenium]", "inhibitor": "Et₂S [diethyl sulfide]", "co-reactant": "H₂ [hydrogen]", "series": ["Selective deposition: Ru(EtCp)₂ [bis(ethylcyclopentadienyl)ruthenium], after each inhibitor, on two surfaces. The first is bare Ru(0001), and the second is methylated amorphous SiO₂ (a model of SiOCH), with 2.8 Si–CH₃ and 1.4 OH per nm²"], "method": "Plane-wave PAW DFT, on periodic slabs. Learned potentials quenched any glass and proposed the poses and paths, and r²SCAN+rVV10 refined the lowest, so it gives the structures, bond lengths and charges. The other functionals' energies are single points on those structures, with hybrids only where the slab has a gap. A lower pose or path may exist, and only a few sorts of first reaction were searched. On a layer those were up to three sorts at what is left of the surface, and one attack on the inhibitor.", "known_errors": "Such calculations failed our test of whether they predict a measured selectivity. A kinetic rule, which we fixed beforehand, turned their energies into a call of growth on one surface, on the other, or with no selectivity. It was right for 22 of 50 published cases (44%), where always saying “no selectivity” is right for 25. Of the 25 selective cases it got 6 and had 3 backwards, and it called 9 of the other 25 selective. Where all the functionals agreed it was right for 19 of 38. On 24 further cases it got 11, as does that same guess. This tests the slabs, the energies and that rule together, and says nothing of any one energy's accuracy. The simpler comparisons of rates that are given here weren't tested themselves, and neither they nor the methods' agreement should be read as a forecast of whether or where a film grows. Each surface is one small, ideal patch, which is taken to stay as it is. A rate is that of the most reactive site that was found, however scarce, so a face with few such sites can seem as reactive as one with many. Steps, grain boundaries, dirt, later reactions, the precursor's decomposition in the gas and the growth of nuclei are left out, so a ratio of first steps' rates isn't a film's selectivity. This method's transition states missed our check against measurements: r²SCAN+rVV10 put 18 of 19, mostly of small molecules on silicon and metals, lower against the gas than experiments do, and was off by 0.38 eV on average (76% of their mean size, or 3.7 decades in a rate at 250 °C), and rev-vdW-DF2 by 0.30 eV (59%). A second check judged r²SCAN+rVV10's mean errors by pass marks that we fixed beforehand. Its measurements are mostly of small molecules, and its desorptions mostly of weakly bound ones, near 200 K. The 55 free-energy barriers to desorption from metals were 22% off, mostly too high, which passes, but is no better than guessing one value for all (rev-vdW-DF2 was 30% off, mostly too low, and misses). Without Au and Ag r²SCAN+rVV10's error is 32%, which would miss. The 31 on bare oxides and graphite were 18% off, which passes (rev-vdW-DF2 was 29% off, and misses). The 20 prefactors of desorption were 1.5 decades off, mostly too high, which only just passes, but is no better than guessing one value for all. The 16 free-energy barriers to a first reaction on metals were 26% off, mostly too low, which misses (rev-vdW-DF2 was 26% off, mostly too low, and misses). The 14 free-energy barriers to a layer's decomposition on metals were 51% off, mostly too high, which misses, and is no better than guessing one value for all (rev-vdW-DF2 was 50% off, and misses). The worst was four times too high, in a perfect layer that left its fragments no free site, and 3 more layers gave no value. The 10 chances that a precursor reacts at a collision were 4.2 decades off, too high in 8, which misses, and is no better than guessing one value for all (rev-vdW-DF2 was 4.0 decades off, too high in 8, and misses). About half of those references are our estimates from the dose that saturates a face, whereas the calculation is for its best site. The 12 chances that H₂ or CH₄ reacts at a collision with a metal were 1.6 decades off, too high in 12, which passes (rev-vdW-DF2 was 1.0 decades off, too high in 10, and passes). The 43 full layers' densities were 27% off, which misses. On metals the outcome was right for 42 of 43 molecules that react on heating, and 18 of 27 that leave whole, which misses. Another 5 of its slowest cases hadn't ended. No rate was checked for a precursor of Mo, Ru or Hf, on a native oxide, or for any precursor on a layer. The SiOCH slab may not be in its lowest form. ", "definitions": "Energies are electronic ones, in eV, with no zero-point term. A binding energy, a top and a reaction energy count from the surface and the molecule apart, and are negative where they lie lower. A reaction's top is its highest saddle, or what stands in for one, and its products may lie higher still. Its barrier is that top above the whole molecule's bound state, as it's given. No barrier was searched between that state and the gas or a path's start, so the desorption barrier is taken as the binding's size. A reaction's values are those of the site where its path was followed, and its product may lie lower at another. A table of the fastest reaction's rates takes each method's own fastest at each temperature. But on a layer each reaction's way in from the gas was followed too, and gives the top where it's the harder step. A layer's loss counts from the intact layer, with any co-reactant apart. It's that of one of the better-held molecules, so a weaker one may go sooner, and the last ones later. A method that has no value for it is given r²SCAN+rVV10's in the fates. Those and the uptakes are a freshly dosed layer's, before any co-reactant. A star marks what is bound to the surface, and ·H a molecule or ligand that has taken up a hydrogen.", "rates": {"about": "Rates are by transition-state theory, from each named method's energies on r²SCAN+rVV10's structures, with a value for each temperature. The spread is the range of the methods' logarithms. rev-vdW-DF2 and optB88-vdW are close kin, so their agreement shows little. Gases are ideal, with their translation, rigid rotation, symmetry number and spin. Calculated vibrations are r²SCAN+rVV10's harmonic ones, of the whole molecule and of the surface's light atoms that it engages. A small imaginary one counts as real, and any under 50 cm⁻¹ is raised to that. Estimated vibrations come from a rule of ours, which turns a gas's rigid motions into soft vibrations and is fitted to calculated ones, so their prefactors are only typical ones. On 919 calculated states, most of them outside that fit, it misses the free energy's thermal part by 12% on average (about 13-fold in a rate at 280 °C), and by far more with bulky ligands, so it's shifted to match a like calculated state where there is one. For a bulky precursor that is bonded or reacting on an insulator's layer, that shift instead comes from fits of ours to how tightly its structure is held, made on about 4,000 calculated states. With each face left out in turn, they miss those states' thermal part by 5% on average (about threefold in a rate at 250 °C). They're less sure in the most crowded states, and at a top that is no saddle. On a conductor's layer the same fits are used, and are less sure, since they were made on insulators. They're corrected there by half of their mean miss on the clean face, for that precursor or else for others. Every site is taken to cover 0.2 nm², to match the calculated one, to ignore its neighbours and to trap each molecule that strikes it while it's empty. Desorption follows from that by detailed balance. “At once” marks a constant over kT/h, about 10¹³ s⁻¹, where this theory fails and no spread is given. A reaction's rate is how fast an unreacted site is converted for good, if that were its only reaction. A product can fall back until its by-product leaves, or until a further step uses it up, which is assumed to take a second. Only the time that a site spends unreacted is counted, so a rate can exceed that step's. A layer's group that leaves as a molecule counts as lost only once it's in the gas. An H atom that splits off an arriving molecule on a metal is assumed not to return. The rate includes the wait for a molecule, so it can't exceed the collisions, and methods that all reach that limit may still differ on the barrier. Tunnelling, other conformers and a weakly bound molecule's free gliding are left out, so the spread isn't the whole error. These are single steps on an ideal face, and not rates of growth.", "celsius": [150, 250, 350], "pressures_Pa": {"precursor": 10, "inhibitor": 100, "co-reactant": 100}}, "surfaces": {"Ru(0001)": {"is": "bare Ru(0001)", "work_function_eV": {"r²SCAN+rVV10": 5.15}}, "SiOCH": {"is": "methylated amorphous SiO₂ (a model of SiOCH), with 2.8 Si–CH₃ and 1.4 OH per nm²", "note": "This is one patch of 1.5 nm² of one glass, whose sites differ from each other and from other patches'. It has strained small rings, and hollows about 5 Å deep. Its methyls are all on top, where a real low-k film also has them inside, and often pores.", "slab's_band_edges_from_the_vacuum_eV": {"r²SCAN+rVV10": {"highest_filled": -7.73, "lowest_empty": -1.43}, "HSE06-D3(BJ)": {"highest_filled": -8.57, "lowest_empty": -1.24}}}}, "precursor_on_the_clean_surfaces": {"Ru(0001)": {"doubts": ["Some of these results are doubtful; see the notes after them."], "whole_molecule": {"held_by": "3 bonds between its Ru and the face's Ru and 5 bonds between its C and the face's Ru", "shortest_distances_Å": {"its Ru to the face's Ru": 2.56, "its C to the face's Ru": 2.14}, "its_most_stretched_bond": "Ru–C, by 114%", "bader_charge_of_the_bound_molecule_e": -0.38, "binding_energy_eV": {"r²SCAN+rVV10": -3.15, "rev-vdW-DF2": -2.7, "optB88-vdW": -2.62, "spread": "0.53 eV (17%)"}, "vibrations": "calculated", "desorption": {"log10_prefactor_per_second_at_250_C": 18.1, "log10_rate_constant_per_second": {"r²SCAN+rVV10": [-20.3, -13.0, -8.0], "rev-vdW-DF2": [-15.0, -8.6, -4.3], "optB88-vdW": [-14.0, -7.9, -3.7], "spread": [6.3, 5.1, 4.3]}}}, "fastest_reaction_by_r²SCAN+rVV10_at_250_C": {"equation": "Ru(EtCp)₂ → C₁₄H₁₇Ru* + H*, by C–H scission", "doubts": ["Its top is the highest structure on the lowest way through all that DFT's search calculated, and may be no true saddle.", "Some of these results are doubtful; see the notes after them."], "sort": "scission of one of its C–H bonds", "lengths_at_its_top_Å": {"C–H, parting": 1.44}, "bader_charge_of_the_gas's_atoms_at_its_end_e": -0.59, "barrier_eV": {"r²SCAN+rVV10": 0.21, "rev-vdW-DF2": 0.18, "optB88-vdW": 0.22, "spread": "0.04 eV (19%)"}, "reaction_energy_eV": {"r²SCAN+rVV10": -3.94, "rev-vdW-DF2": -3.44, "optB88-vdW": -3.31, "spread": "0.63 eV (16%)"}, "vibrations": "calculated", "log10_prefactor_per_second_at_250_C": 13.0, "notes_on_the_results": {"doubts": ["An approximate top stands in for its transition state, so its rate is rough.", "On its path the molecule comes near its periodic image, so the values include that contact."]}}, "log10_rate_of_the_fastest_reaction_per_site_per_second": {"r²SCAN+rVV10": [4.2, 4.1, 4.1], "rev-vdW-DF2": [4.2, 4.1, 4.1], "optB88-vdW": [4.2, 4.1, 4.1], "spread": [0.0, 0.0, 0.0]}, "other_reactions": [{"equation": "Ru(EtCp)₂ → Ru(EtCp)* + EtCp*", "no_result": "DFT followed it, but its top, its product or its rate was unsound, so its values are left out. As calculated it wasn't clearly faster than those that are given, though it might be."}], "notes_on_the_results": {"doubts": ["The bound molecule comes within 2.3 Å of its periodic image, so its energy includes that contact.", "The bound molecule has a bond far longer than in the gas (Ru–C, by 114%), so it's only loosely called whole. Its binding, and the barriers that count from it, are those of a molecule that has already opened or partly come apart."]}}, "SiOCH": {"whole_molecule": {"held_by": "no bond or hydrogen bond, going by distances", "shortest_distances_Å": {"its C to the face's H": 2.1}, "bader_charge_of_the_bound_molecule_e": 0.03, "binding_energy_eV": {"r²SCAN+rVV10": -0.84, "rev-vdW-DF2": -0.77, "optB88-vdW": -1.1, "HSE06-D3(BJ)": -0.97, "ωB97M-V": -0.9, "spread": "0.33 eV (39%)"}, "vibrations": "calculated", "desorption": {"log10_prefactor_per_second_at_250_C": 17.3, "log10_rate_constant_per_second": {"r²SCAN+rVV10": [8.6, 10.3, 11.4], "rev-vdW-DF2": [9.3, 10.9, 11.9], "optB88-vdW": [5.5, 7.8, 9.3], "HSE06-D3(BJ)": [7.0, 9.0, 10.3], "ωB97M-V": [7.8, 9.6, 10.8], "spread": [3.8, 3.1, 2.6]}}}, "fastest_reaction_by_r²SCAN+rVV10_at_250_C": {"equation": "O–H* + Ru(EtCp)₂ → O–Ru(EtCp)* + EtCpH", "doubts": ["Some of these results are doubtful; see the notes after them."], "sort": "exchange of its EtCp with the face's O–H", "lengths_at_its_top_Å": {"O–H, parting": 1.24, "H–C, forming": 1.35, "Ru–O, forming": 2.17}, "barrier_eV": {"r²SCAN+rVV10": 2.02, "rev-vdW-DF2": 1.98, "optB88-vdW": 1.91, "HSE06-D3(BJ)": 2.21, "ωB97M-V": 2.35, "spread": "0.44 eV (22%)"}, "reaction_energy_with_the_by_product_in_the_gas_eV": {"r²SCAN+rVV10": 1.98, "rev-vdW-DF2": 1.89, "optB88-vdW": 1.57, "HSE06-D3(BJ)": 1.96, "ωB97M-V": 2.02, "spread": "0.45 eV (23%)"}, "desorption_barrier_of_the_by_product_eV": {"r²SCAN+rVV10": 1.73, "rev-vdW-DF2": 1.62, "optB88-vdW": 1.71, "HSE06-D3(BJ)": 1.57, "ωB97M-V": 1.57, "spread": "0.16 eV (9%)"}, "vibrations": "calculated", "log10_prefactor_per_second_at_250_C": 12.2, "notes_on_the_results": {"doubts": ["A stretch of its way has no located saddle, and a higher one may lie there."]}}, "log10_rate_of_the_fastest_reaction_per_site_per_second": {"r²SCAN+rVV10": [-18.6, -14.5, -11.5], "rev-vdW-DF2": [-17.8, -13.6, -10.9], "optB88-vdW": [-13.9, -10.6, -8.3], "HSE06-D3(BJ)": [-18.7, -14.3, -11.4], "ωB97M-V": [-19.5, -15.1, -12.5], "spread": [5.6, 4.5, 4.2]}}}, "inhibitor_on_the_clean_surfaces": {"Ru(0001)": {"whole_molecule": {"held_by": "2 bonds between its S and the face's Ru", "shortest_distances_Å": {"its S to the face's Ru": 2.31}, "bader_charge_of_the_bound_molecule_e": 0.04, "binding_energy_eV": {"r²SCAN+rVV10": -2.42, "rev-vdW-DF2": -2.12, "optB88-vdW": -2.05, "spread": "0.37 eV (15%)"}, "vibrations": "calculated", "desorption": {"log10_prefactor_per_second_at_250_C": 17.2, "log10_rate_constant_per_second": {"r²SCAN+rVV10": [-10.7, -5.4, -1.8], "rev-vdW-DF2": [-7.1, -2.4, 0.7], "optB88-vdW": [-6.3, -1.8, 1.2], "spread": [4.4, 3.6, 3.0]}}}, "fastest_reaction_by_r²SCAN+rVV10_at_250_C": {"equation": "Et₂S → C₄H₉S* + H*, by C–H scission", "doubts": ["Some of these results are doubtful; see the notes after them."], "sort": "scission of one of its C–H bonds", "lengths_at_its_top_Å": {"C–H, parting": 1.45}, "bader_charge_of_the_gas's_atoms_at_its_end_e": -0.49, "barrier_eV": {"r²SCAN+rVV10": 0.51, "rev-vdW-DF2": 0.52, "optB88-vdW": 0.63, "spread": "0.12 eV (24%)"}, "top_eV": {"r²SCAN+rVV10": -1.91, "rev-vdW-DF2": -1.6, "optB88-vdW": -1.43, "spread": "0.48 eV (25%)"}, "reaction_energy_eV": {"r²SCAN+rVV10": -2.79, "rev-vdW-DF2": -2.41, "optB88-vdW": -2.25, "spread": "0.54 eV (19%)"}, "vibrations": "calculated", "log10_prefactor_per_second_at_250_C": 12.9, "notes_on_the_results": {"doubts": ["By r²SCAN+rVV10 at 250 °C its H could return within a second, so its rate holds only if that H is carried off.", "Its reaction energy is that of a lower form of the product, to which no way was calculated."]}}, "log10_rate_of_the_fastest_reaction_per_site_per_second": {"r²SCAN+rVV10": [5.4, 5.4, 5.3], "rev-vdW-DF2": [5.4, 5.4, 5.3], "optB88-vdW": [5.4, 5.4, 5.3], "spread": [0.0, 0.0, 0.0]}, "other_reactions": [{"equation": "Et₂S → C₂H₅S* + C₂H₅*", "doubts": ["Some of these results are doubtful; see the notes after them."], "r²SCAN+rVV10": {"reaction_energy_eV": -3.11}, "notes_on_the_results": {"doubts": ["Another proposed path, which might be lower, came to nothing in DFT.", "A path with a saddle 1.14 eV lower was passed over, for its poorer product or its other stages."]}}]}, "SiOCH": {"whole_molecule": {"held_by": "1 hydrogen bond between its S and the face's H", "shortest_distances_Å": {"its S to the face's H": 2.2}, "bader_charge_of_the_bound_molecule_e": 0.06, "binding_energy_eV": {"r²SCAN+rVV10": -0.73, "rev-vdW-DF2": -0.71, "optB88-vdW": -0.94, "HSE06-D3(BJ)": -0.81, "ωB97M-V": -0.75, "spread": "0.23 eV (32%)"}, "vibrations": "calculated", "desorption": {"log10_prefactor_per_second_at_250_C": 16.5, "log10_rate_constant_per_second": {"r²SCAN+rVV10": [9.1, 10.5, 11.5], "rev-vdW-DF2": [9.4, 10.7, 11.6], "optB88-vdW": [6.6, 8.5, 9.8], "HSE06-D3(BJ)": [8.2, 9.8, 10.9], "ωB97M-V": [8.9, 10.4, 11.3], "spread": [2.8, 2.2, 1.8]}}}, "reactions": "None was found, of the sorts that are searched."}}, "inhibitor_layers": {"Ru(0001)": {"form": "a layer of C₂H₅S and C₂H₅ from Et₂S, held by S–Ru bonds (Et₂S → C₂H₅S* + C₂H₅*)", "molecules_in_the_cell": 4, "molecules_per_nm2": 2.5, "height_Å": 5.0, "bonds_to_the_face_of_its_largest_fragment": {"S–Ru": {"for_each_molecule": 3.0, "mean_Å": 2.31}}, "share_of_the_face_hidden_from_above": 0.87, "widest_opening_from_above_Å": 1.4, "widest_opening_with_one_missing_Å": 4.5, "energy_of_adding_the_first_eV": {"r²SCAN+rVV10": -3.36, "rev-vdW-DF2": -2.95, "optB88-vdW": -2.78, "spread": "0.58 eV (17%)"}, "loss_by_heat": {"equation": "C₂H₅S* → C₂H₅* + S*", "doubts": ["Some of these results are doubtful; see the notes after them."], "top_eV": {"r²SCAN+rVV10": 0.63, "rev-vdW-DF2": 0.53, "optB88-vdW": 0.51, "spread": "0.12 eV (19%)"}, "reaction_energy_eV": {"r²SCAN+rVV10": -0.4, "rev-vdW-DF2": -0.35, "optB88-vdW": -0.33, "spread": "0.07 eV (18%)"}, "vibrations": "calculated and estimated", "log10_rate_of_crossing_its_top_per_molecule_per_second": {"r²SCAN+rVV10": [6.2, 7.5, 8.5], "rev-vdW-DF2": [7.3, 8.4, 9.2], "optB88-vdW": [7.6, 8.7, 9.4], "spread": [1.4, 1.2, 0.9]}, "notes_on_the_results": {"doubts": ["By r²SCAN+rVV10 at 250 °C its product mostly falls back, so its rate of crossing is an upper limit on its decomposing by this path.", "In C₂H₅S* → C₂H₅* + S* nothing was followed to the gas. Its products lie where the path ended, which may be far above their lowest places. So the molecule may decompose nearly as fast as it crosses that top.", "The layer is crowded, in that its weakest molecule gains 0.5 eV less than a lone one in r²SCAN+rVV10. Any one molecule's loss can relieve that, so a fast loss may only thin the layer."]}}, "loss_by_H₂": {"equation": "C₂H₅S* + H₂ → C₂H₆S + H*", "doubts": ["Some of these results are doubtful; see the notes after them."], "top_eV": {"r²SCAN+rVV10": 0.85, "rev-vdW-DF2": 0.88, "optB88-vdW": 0.9, "spread": "0.05 eV (6%)"}, "note": "In r²SCAN+rVV10 its top is crossed far faster than this, and the rate is set by the escape of what leaves.", "reaction_energy_with_the_by_product_adsorbed_eV": {"r²SCAN+rVV10": 0.75, "rev-vdW-DF2": 0.78, "optB88-vdW": 0.79, "spread": "0.04 eV (5%)"}, "reaction_energy_with_the_by_product_in_the_gas_eV": {"r²SCAN+rVV10": 1.74, "rev-vdW-DF2": 1.59, "optB88-vdW": 1.63, "spread": "0.15 eV (9%)"}, "vibrations": "calculated", "log10_rate_per_molecule_per_second": {"r²SCAN+rVV10": [-11.6, -7.8, -5.2], "rev-vdW-DF2": [-9.9, -6.4, -4.0], "optB88-vdW": [-10.3, -6.7, -4.3], "spread": [1.7, 1.4, 1.2]}, "notes_on_the_results": {"doubts": ["This is of H₂'s binding. The bound molecule has a bond far longer than in the gas (H–H, by 28%), so it's only loosely called whole.", "The layer is crowded, in that its weakest molecule gains 0.5 eV less than a lone one in r²SCAN+rVV10. Any one molecule's loss can relieve that, so a fast loss may only thin the layer."]}}}, "SiOCH": {"no_layer": "No layer was built, since by r²SCAN+rVV10 the whole molecule leaves within a second even at 100 °C, and no reaction that was found would leave a lasting product within an hour at 1 kPa and up to 400 °C."}}, "precursor_on_a_full_layer": {"Ru(0001)": {"note": "These take the layer as given, though r²SCAN+rVV10 doesn't show it to stay at 150 or 250 or 350 °C.", "cell": "1.57 nm², with 160 atoms in the slab and its layer, 2×2 k-points and a cutoff of 510 eV", "not_searched": ["The clean face's reaction Ru(EtCp)₂ → Ru(EtCp)* + EtCp* wasn't searched here."], "whole_molecule": {"held_by": "no bond or hydrogen bond, going by distances", "shortest_distances_Å": {"its H to an inhibitor's H": 2.06}, "height_of_its_Ru_above_the_undisturbed_layer's_highest_heavy_atom_Å": 3.0, "bader_charge_of_the_bound_molecule_e": -0.01, "binding_energy_eV": {"r²SCAN+rVV10": -0.8, "rev-vdW-DF2": -0.71, "optB88-vdW": -1.02, "spread": "0.31 eV (39%)"}, "vibrations": "estimated", "desorption": {"log10_prefactor_per_second_at_250_C": 18.2, "log10_rate_constant_per_second": {"r²SCAN+rVV10": [10.0, 11.6, 12.7], "rev-vdW-DF2": [11.1, 12.5, "at once"], "optB88-vdW": [7.4, 9.5, 10.9], "spread": [3.7, 3.0, null]}}}, "fastest_reaction_by_r²SCAN+rVV10_at_250_C": {"equation": "Ru(EtCp)₂ → C₁₄H₁₇Ru* + H*, by C–H scission", "doubts": ["Some of these results are doubtful; see the notes after them."], "sort": "scission of one of its C–H bonds", "lengths_at_its_top_Å": {"C–H, parting": 1.59}, "barrier_eV": {"r²SCAN+rVV10": 1.49, "rev-vdW-DF2": 1.62, "optB88-vdW": 1.54, "spread": "0.13 eV (9%)"}, "top_eV": {"r²SCAN+rVV10": 0.69, "rev-vdW-DF2": 0.91, "optB88-vdW": 0.52, "spread": "0.39 eV (57%)"}, "reaction_energy_eV": {"r²SCAN+rVV10": 0.26, "rev-vdW-DF2": 0.54, "optB88-vdW": 0.19, "spread": "0.35 eV (135%)"}, "vibrations": "estimated", "log10_prefactor_per_second_at_250_C": 12.2, "notes_on_the_results": {"doubts": ["By r²SCAN+rVV10 at 250 °C its H could return within a second, so its rate holds only if that H is carried off.", "Its saddle wasn't followed down to the reactants and the products.", "The search moved inhibitors by up to 2.1 Å across the face, and the energies include that. No barrier to those moves was calculated, so the layer may block more than this shows."]}}, "log10_rate_of_the_fastest_reaction_per_site_per_second": {"r²SCAN+rVV10": [-9.2, -7.9, -6.9], "rev-vdW-DF2": [-11.8, -10.0, -8.7], "optB88-vdW": [-7.2, -6.2, -5.5], "spread": [4.6, 3.8, 3.2]}}}, "comparison": {"about": "These are calculated steps on ideal slabs, and no forecast of whether or where a film grows, even where the methods agree. A rule that we built on such steps called 22 of 50 published cases of selective deposition rightly (44%), where always saying “no selectivity” gets 25. What follows comes from the same states as the rates above. The precursor's uptake is how often an empty site gains it for at least a second. Where the bound molecule stays that long, every collision is assumed to count, less any that a calculated saddle before that state turns back. Otherwise it's the collisions times the chance of its likeliest reaction that leaves its central atom there. It has a range where a product can fall back or carry that atom off, or where the whole molecule, if it ignored its neighbours, would fill most sites but leaves within a second, as the further step that uses that state up takes a second or no time. Where r²SCAN+rVV10 has a by-product leave within that second, its calculated exit is the further step, and gives no range. By our own criterion the inhibitor stays where a lone molecule takes the layer's form within 100 s at 100 Pa, and then can't return to the gas within a second. A form that loses an H to a metal, or an acidic one to a bare metallic nitride's N or a metal's adsorbed O (whose hop to the metal is assumed), stays instead unless it's over 0.2 eV uphill in free energy, with that H adsorbed or gone as H₂ at 0.1 Pa, and always where we lack the H's energy. The layer is then taken to be complete, unless heat removes one of its molecules, or takes one over the top of a scission on a metal (other than a β hydrogen's), within a second, which may only thin it, and the precursor then has no rate. Nor has it where a form that wouldn't last crosses such a top, or loses one of two fragments other than H, sooner than it returns to the gas. Otherwise, where no form stays the surface is taken to be clean, though a few molecules may still break there, and where only another form does, whose layer wasn't calculated, the precursor has no rate. A layer is full by our own cut-off on what a further molecule gains, and a missing molecule's site is as it was before the inhibitor came. Further bonds, cross-links and reactions of a molecule's leftover ligands are left out, and only a few sorts of loss were searched. A form that has given off a by-product is assumed not to return, though on a hydroxylated oxide it might, by taking a neighbouring OH's proton.", "the_inhibitor's_fate": {"Ru(0001)": {"r²SCAN+rVV10": ["thins or decomposes", "thins or decomposes", "thins or decomposes"], "rev-vdW-DF2": ["thins or decomposes", "thins or decomposes", "thins or decomposes"], "optB88-vdW": ["thins or decomposes", "thins or decomposes", "thins or decomposes"]}, "SiOCH": {"r²SCAN+rVV10": ["doesn't stay", "doesn't stay", "doesn't stay"], "rev-vdW-DF2": ["doesn't stay", "doesn't stay", "doesn't stay"], "optB88-vdW": ["doesn't stay", "doesn't stay", "doesn't stay"], "HSE06-D3(BJ)": ["doesn't stay", "doesn't stay", "doesn't stay"], "ωB97M-V": ["doesn't stay", "doesn't stay", "doesn't stay"]}}, "log10_of_the_precursor's_uptake_on_Ru(0001)_over_that_on_SiOCH": {"without the inhibitor": {"r²SCAN+rVV10": ["18.8 to 22.8", 18.6, 15.6], "rev-vdW-DF2": ["19.1 to 22.0", 17.8, 15.0], "optB88-vdW": ["14.4 to 18.1", 14.7, 12.4], "spread": [4.7, 3.9, 3.2]}}, "at_250_C": {"the inhibitor": "By r²SCAN+rVV10, on Ru(0001) the inhibitor thins or decomposes, and on SiOCH it doesn't stay. On Ru(0001) heat breaks up a better-held molecule of the layer in very roughly 10^-8 s (C₂H₅S* → C₂H₅* + S*, -0.4 eV), though its fragments may rejoin. What that leaves can differ from the calculated gap. On Ru(0001) the layer's form comes from scission of its C–S bond, but a lone molecule mostly reacts by scission of one of its C–H bonds, from which no way to that form was calculated.", "without the inhibitor": "By r²SCAN+rVV10, on Ru(0001) the precursor binds by 3.2 eV and stays, and is assumed to be taken up at every collision, which is an upper limit, as any barrier on its way in is left out. On Ru(0001) its bound state already has a bond far longer than in the gas, and so is partly reacted. On SiOCH the precursor is taken up by reacting (O–H* + Ru(EtCp)₂ → O–Ru(EtCp)* + EtCpH), at under 10^-10 s⁻¹. On SiOCH part of that reaction's way has no calculated top, so the rate may be too high. Its calculated uptake is at least tenfold faster on Ru(0001) by all 3 methods."}}, "run_times": {"about": "Measured hours of all the calculations that this pair draws on, most of which other records share. A card is a GPU.", "programs": ["dft", "dft", "PET-MAD-S 1.6.0", "simple-dftd3 1.7"], "r²SCAN+rVV10": {"core_hours": 3036.49, "card_hours": 0.3}, "rev-vdW-DF2": {"core_hours": 181.67}, "optB88-vdW": {"core_hours": 217.3}, "HSE06-D3(BJ)": {"core_hours": 0.2, "card_hours": 0.03}, "ωB97M-V": {"core_hours": 0.46, "card_hours": 0.09}, "searches, and other runs": {"core_hours": 553.13, "card_hours": 0.14}}}